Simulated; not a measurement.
{"formula": "Rb2NaMnF6", "space_group": "I4/mmm", "property": "refractive index and optical absorption", "method": {"name": "r²SCAN+U by independent particles, moved to HSE06's gap, without excitons, local fields, phonons or spin–orbit coupling", "program": "dft", "known_error": "We have no test on magnets, and in our tests on 54 other crystals with direct gaps over 1.2 eV, it missed the refractive index measured below the gap by 3% on average."}, "notes": ["The onsets share the error of HSE06's gap. In our tests on 44 magnetic insulators of 3d metals, HSE06 missed the measured gap, mostly an edge of absorption, by 0.7 eV on average, and was usually too wide.", "Coordinates of k are in the reciprocal axes of the conventional cell.", "The remaining notes are on the crystal's structure and ground state.", "In our tests on five chlorides and bromides, the gap in r²SCAN with a U was up to 1.5 eV too narrow. We have tested no fluoride, whose gap may be several eV too narrow.", "r²SCAN+U can choose the wrong magnetic order, or give one to a crystal that really has none."], "caution": "Some of these results are doubtful; see the notes after them.", "values": {"refractive_index_at_long_wavelengths": 1.48, "electronic_permittivity": 2.18, "refractive_index_at_589_nm": 1.49, "refractive_index_at_589_nm_by_polarisation": {"across c": 1.51, "along c": 1.45}, "birefringence_at_long_wavelengths": 0.05, "birefringence_at_589_nm": 0.053, "abbe_number": 61, "onset_of_direct_absorption_at_1_per_μm_eV": 3.6, "onset_above_band_gap_eV": 0.08, "onset_of_direct_absorption_at_10_per_μm_eV": 6.95, "direct_absorption_at_589_nm_per_μm": 0, "efficiency_of_an_ideal_solar_cell_0.5_μm_thick_by_direct_absorption_percent": 0.7}, "structure": {"cell": {"a": 5.879, "c": 8.704}, "sites": [["Rb", "4d", 0, 0.5, 0.25], ["Na", "2a", 0, 0, 0], ["Mn", "2b", 0, 0, 0.5], ["F", "4e", 0, 0, 0.2587], ["F", "8h", 0.2747, 0.2747, 0]], "relaxed_in": "r²SCAN+U (U = 1.7 eV on Mn)", "starting_structure": "a measured one from the Crystallography Open Database"}, "ground_state": {"method": "r²SCAN+U", "program": "dft", "energy_above_hull_meV_per_atom": 0, "magnetic_order": "ferromagnetic", "kind_of_order_is_decided_in_this_method": false}, "notes_on_the_results": {"notes": ["Every transition is moved up by 1.85 eV, which makes the least direct gap 3.58 eV, as in HSE06. The band gap in HSE06 is 3.52 eV, and without phonons nothing is absorbed between the two.", "The transition across r²SCAN+U's least direct gap, at the zone-boundary point k = (0.5, 0.5, 0.5), is weak: its Kane energy 2|p|²/m is 0.04 eV, as a mean over polarisations (0.00 across c and 0.11 along c). No transition at that point up to 3.0 eV higher has a mean Kane energy of 1 eV.", "Some polarisation reaches 1 per μm at 3.58 eV, and at 3.67 eV all of them do, a spread of 0.10 eV. By axis, it is first reached at 3.67 eV across c and 3.58 eV along c.", "Up to 11 eV, the mean ε₂, smoothed, has peaks of 0.22 at 6.2 eV, 0.64 at 7.1 eV, 2.3 at 8.2 eV and 1.5 at 9.7 eV.", "The shift exceeds the gap that it corrects, so the strength of the absorption near the edge is uncertain. Where that absorption is strong, the index is uncertain too, even at long wavelengths. In a magnet one shift for all transitions is crude, and those within an ion's own shell, which colour many such crystals, are missing.", "The remaining notes are on the crystal's structure and ground state.", "The magnetic order is undecided, since the lowest states are too close to rank with confidence.", "The gap depends on the order: in r²SCAN+U and on the same k-points, another state, with opposed spins and no net moment, has a gap that is 0.16 eV wider."]}, "run_times": {"this_property": ["HSE06 single point with band energies (10 atoms, 75 k-points, bands at 4 k-points, spin-polarised): 25 s on 16 vCPUs (AMD EPYC).", "r²SCAN+U single point with independent-particle optics, 2 runs (10 atoms, 432 k-points, spin-polarised): 48 s (1 k-point for the optics, 21 empty bands) and 4.8 min (38 empty bands) on 4 vCPUs (AMD EPYC).", "Together these used 29 vCPU-minutes."]}}